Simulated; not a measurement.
{"formula": "KNaCl2", "space_group": "R-3m", "property": "refractive index and optical absorption", "method": {"name": "r²SCAN+rVV10 by independent particles, moved to HSE06's gap, without excitons, local fields, phonons or spin–orbit coupling", "program": "dft", "known_error": "In our tests on 54 crystals with direct gaps over 1.2 eV, it missed the refractive index measured below the gap by 3% on average, while Abbe numbers were about a quarter too high, and absorption near the edge was often only half the measured."}, "notes": ["The onsets rest on HSE06's gap, which is too narrow in such halides, and leave out excitons, which lower a real edge and so take back part of that error. In our tests on five, that gap lay from 1.5 eV under the measured edge of absorption to 0.3 above it.", "The remaining notes are on the crystal's structure and ground state.", "The gap of a halide in r²SCAN+rVV10 is typically 25 to 35% too narrow, by our tests."], "values": {"refractive_index_at_long_wavelengths": 1.57, "electronic_permittivity": 2.47, "refractive_index_at_589_nm": 1.59, "birefringence_at_long_wavelengths": 0.003, "birefringence_at_589_nm": 0.003, "abbe_number": 50, "onset_of_direct_absorption_at_1_per_μm_eV": 6.55, "onset_above_band_gap_eV": 0.02, "onset_of_direct_absorption_at_10_per_μm_eV": 7.22, "direct_absorption_at_589_nm_per_μm": 0, "efficiency_of_an_ideal_solar_cell_0.5_μm_thick_by_direct_absorption_percent": 0.0}, "structure": {"cell": {"a": 4.148, "c": 20.697}, "sites": [["K", "3a", 0, 0, 0], ["Na", "3b", 0, 0, 0.5], ["Cl", "6c", 0, 0, 0.2406]], "relaxed_in": "r²SCAN+rVV10", "starting_structure": "a calculated one from the Materials Project"}, "ground_state": {"method": "r²SCAN+rVV10", "program": "dft", "energy_above_hull_meV_per_atom": 18, "magnetic_order": "none"}, "notes_on_the_results": {"notes": ["Every transition is moved up by 0.74 eV, which makes the least direct gap 6.54 eV, as in HSE06. That is also its band gap.", "The transition across r²SCAN+rVV10's least direct gap, at Γ, is allowed: its Kane energy 2|p|²/m is 7.91 eV, as a mean over polarisations (7.7 across c and 8.4 along c). That is summed over the 3 transitions within about 0.03 eV of the lowest.", "The polarisations' onsets lie close together: their spread, from where one reaches 1 per μm to where all do, is 0.01 eV.", "Up to 14 eV, the mean ε₂, smoothed by 0.1 eV, has peaks of 4.3 at 9.2 eV and 4.0 at 12.3 eV."]}, "run_times": {"this_property": ["HSE06 single point with band energies (4 atoms, 49 k-points, bands at 3 k-points): 7 s on 16 vCPUs (Intel Xeon).", "r²SCAN+rVV10 single point with independent-particle optics (4 atoms, 196 k-points, 37 bands, k·p interpolation between the k-points): 25 s on 4 vCPUs (Intel Xeon).", "r²SCAN+rVV10 single point with independent-particle optics (4 atoms, 196 k-points, 1 k-point for the optics, 13 empty bands): 12 s on 4 vCPUs (Intel Xeon).", "Together these used 4.3 vCPU-minutes."]}}